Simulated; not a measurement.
{"formula": "AgNiF3", "space_group": "Pnma", "property": "Bader charges", "method": {"name": "r²SCAN+U (U = 2.4 eV on Ni), with Bader's analysis of the density", "program": "our DFT code", "known_error": "In our tests on over 100 crystals, our DFT code's and VASP's mean charges of an element differed by 0.01 e in the median, and by about 0.3 e at most, in perchlorates, where our DFT code's match a calculation with all the electrons."}, "notes": ["A Bader charge is not an oxidation state: in a salt it's usually smaller, and in an alloy it also counts how the atoms share the space.", "Our own script averages the atoms' charges, and gives any maximum of the density on a bond between two like atoms of a non-metal or metalloid to those atoms.", "The remaining notes are on the crystal's structure and ground state.", "In our tests on five chlorides and bromides, the gap in r²SCAN with a U was up to 1.5 eV too narrow. We have tested no fluoride, whose gap may be several eV too narrow.", "r²SCAN+U can choose the wrong magnetic order, or give one to a crystal that really has none."], "values": {"mean_charges_e": {"Ag": 0.8, "Ni": 1.5, "F": -0.77}, "mean_basin_volumes_Å3": {"Ag": 17.6, "Ni": 8.5, "F": 11.6}}, "structure": {"cell": {"a": 5.564, "b": 7.849, "c": 5.566}, "sites": [["Ag", "4c", 0.0311, 0.25, 0.4935], ["Ni", "4a", 0, 0, 0], ["F", "4c", 0.4879, 0.25, 0.5759], ["F", "8d", 0.214, 0.5391, 0.7138]], "relaxed_in": "r²SCAN+U (U = 2.4 eV on Ni)", "starting_structure": "a calculated one from the Alexandria database"}, "ground_state": {"method": "r²SCAN+U", "program": "our DFT code", "energy_above_hull_meV_per_atom": 0, "magnetic_order": "antiferromagnetic"}, "run_times": {"this_property": ["Our DFT code, r²SCAN+U single point with Bader charges (20 atoms, 150 k-points, spin-polarised): 37 s on 16 vCPUs (AMD EPYC)."]}}